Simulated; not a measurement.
{"formula": "Fr3RhH6", "space_group": "Fm-3m", "property": "electric field gradients and quadrupole couplings", "method": {"name": "r²SCAN", "program": "dft", "known_error": "In our tests on 74 crystals, 83 quadrupole couplings of various elements lay typically 10% from the measured ones, and within 25% four times in five, though small ones can be far off."}, "notes": ["The gradients are for atoms at rest. Vzz is the tensor's principal value of largest size. A coupling is the size of eQVzz/h, for the isotope's tabulated quadrupole moment Q (Stone, IAEA, INDC(NDS)-0833, 2021). A site's number counts its element's sites in the structure's order.", "Our tests had no ²H.", "The values leave out spin–orbit coupling.", "The remaining notes are on the crystal's structure and ground state.", "Nearly all the compounds of Fr from which the hull is built are copies of like elements' compounds, so a missing competing phase is likelier than usual.", "The gap in r²SCAN is typically 20 to 30% too narrow, by our tests."], "structure": {"cell": {"a": 9.295}, "sites": [["Fr", "4a", 0, 0, 0], ["Fr", "8c", 0.25, 0.25, 0.25], ["Rh", "4b", 0.5, 0.5, 0.5], ["H", "24e", 0.32, 0, 0]], "relaxed_in": "r²SCAN", "starting_structure": "a guess, made by putting other elements into another crystal's structure, with its cell estimated from like compounds, by learned potentials and a fit to DFT's volumes"}, "values": {"sites": {"Fr1": {"Vzz_1e21_V_per_m2": 0.0}, "Fr2": {"Vzz_1e21_V_per_m2": 0.0}, "Rh": {"Vzz_1e21_V_per_m2": 0.0}, "H": {"Vzz_1e21_V_per_m2": 1.1, "asymmetry": 0.0, "Vzz_axis": "along ⟨100⟩ (towards a neighbouring Rh)", "isotope": "2H", "quadrupole_coupling_size_MHz": 0.076, "highest_NQR_line_MHz": 0.057}}}, "ground_state": {"method": "r²SCAN", "program": "dft", "energy_above_hull_meV_per_atom": 0, "magnetic_order": "none"}, "notes_on_the_results": {"notes": ["Among the atoms of H, Vzz lies along 3 different directions."]}, "run_times": {"this_property": ["r²SCAN single point with electric field gradients (10 atoms, 6×6×6 k-mesh): 7 s on 4 vCPUs (Intel Xeon)."]}}